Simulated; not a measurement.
{"formula": "Ba3Ag2Zn2Sb4", "space_group": "P-3m1", "property": "relaxed structure and formation energy", "method": {"name": "r²SCAN+rVV10", "program": "dft"}, "notes": ["A learned potential took the relaxation's first steps, and DFT finished it. No distortion of lower symmetry was looked for, except any that an order of spins or orbitals brings, so the crystal may be unstable against one.", "The values with spin–orbit coupling rest on a further run, with no atom moved. All the others leave it out.", "The hull is built from a list of measured and predicted phases of these elements, in the same method. Most of those were relaxed by a learned potential and then loosely by DFT, which in a few left the potential's cell as it was.", "In our tests the cohesive energies of 22 transition metals missed by 0.4 eV per atom on average, and a compound carries its elements' errors in proportion.", "The states at the Fermi level are averaged over about 0.1 eV.", "A label such as Ba1 counts that element's sites, in the structure's order.", "The formation energy is relative to bcc Ba, fcc Ag, hcp Zn and rhombohedral Sb.", "Our list of phases has no other structure of this formula, so none was compared."], "values": {"formation_energy_eV_per_atom": -0.77, "energy_above_hull_meV_per_atom": 38, "cohesive_energy_eV_per_atom": 3.28, "band_gap_eV": 0.0, "states_at_fermi_level_per_eV_per_atom": 0.05, "unenhanced_sommerfeld_coefficient_mJ_per_K2_per_mol_of_atoms": 0.11, "density_g_per_cm3": 6.21, "volume_Å3_per_atom": 30.26, "magnetic_order": "none", "formation_energy_with_spin_orbit_eV_per_atom": -0.771, "band_gap_with_spin_orbit_eV": 0.0, "states_at_fermi_level_with_spin_orbit_per_eV_per_atom": 0.04, "dimensions_of_bonding": 3, "is_polar": false, "nearest_neighbours_Å": {"Ag–Sb": 2.74, "Zn–Sb": 2.75, "Ba–Sb": 3.49}, "neighbours": {"Ba1": "6 Sb at 3.60 Å and 6 Ag at 3.62 Å", "Ba2": "6 Sb (3 at 3.49 and 3 at 3.62 Å), 3 Ag at 3.59 Å and 3 Zn at 3.90 Å", "Ag": "3 Sb at 2.74 Å and 6 Ba (3 at 3.59 and 3 at 3.62 Å)", "Zn": "4 Sb (1 at 2.75 and 3 at 2.81 Å), 3 Zn at 3.47 Å and 3 Ba at 3.90 Å", "Sb1": "4 Zn (1 at 2.75 and 3 at 2.81 Å) and 3 Ba at 3.49 Å", "Sb2": "3 Ag at 2.74 Å and 6 Ba (3 at 3.60 and 3 at 3.62 Å)"}, "lowest_mixture_of_other_formulas": [{"formula": "BaAgSb", "space_group": "P6_3/mmc", "share_of_atoms": 0.545, "formation_energy_eV_per_atom": -0.925, "structure_is_from": "the Materials Project"}, {"formula": "BaZn2Sb2", "space_group": "Pnma", "share_of_atoms": 0.455, "formation_energy_eV_per_atom": -0.667, "structure_is_from": "the Materials Project"}], "energy_above_that_mixture_meV_per_atom": 38}, "structure": {"cell": {"a": 4.74, "c": 17.107}, "sites": [["Ba", "1a", 0, 0, 0], ["Ba", "2c", 0, 0, 0.275], ["Ag", "2d", "1/3", "2/3", 0.1389], ["Zn", "2d", "1/3", "2/3", 0.5624], ["Sb", "2d", "1/3", "2/3", 0.4015], ["Sb", "2d", "1/3", "2/3", 0.8635]], "relaxed_in": "r²SCAN+rVV10", "before_relaxation": {"source": "a calculated one, made by putting other elements into a structure from the Materials Project or the Crystallography Open Database and relaxing it with the learned potential PET-OMat", "space_group": "P-3m1", "cell": {"a": 4.817, "c": 17.341}, "sites": [["Ba", "1a", 0, 0, 0], ["Ba", "2c", 0, 0, 0.2765], ["Ag", "2d", "1/3", "2/3", 0.1388], ["Zn", "2d", "1/3", "2/3", 0.5623], ["Sb", "2d", "1/3", "2/3", 0.4017], ["Sb", "2d", "1/3", "2/3", 0.8635]]}}, "notes_on_the_results": {"notes": ["No lower state came from starting with parallel spins.", "It has no gap, as the valence and conduction bands overlap, by at least 0.28 eV.", "With spin–orbit coupling it has no gap, as the valence and conduction bands overlap by at least 0.17 eV. Without it there is none, as they overlap by at least 0.28 eV. The two overlaps come from different k-points, so a change in them needn't all be the coupling's."], "on_the_method": {"known_error": "On compounds with a large volume per atom in our tests, it missed measured formation enthalpies by 0.06 eV per atom and volumes by 1.7% on average. Its competing phases and elements may have used any of our builds. Put on one zero, their energies agreed within 0.13 meV per atom in nine of ten, but about one magnetic run in fifty ended in another state."}}, "run_times": {"relaxation_and_ground_state": ["r²SCAN+rVV10 single point, 2 runs (11 atoms): 12 s (144 k-points, light settings) and 15 s (36 k-points, spin-polarised) on 4 vCPUs (AMD EPYC).", "r²SCAN+rVV10 single point, 3 runs (11 atoms): from 7 s (144 k-points, spin-polarised, light settings) to 8 s (324 k-points) on 16 vCPUs (AMD EPYC), summing to 23 s.", "r²SCAN+rVV10 relaxation (11 atoms, 144 k-points, 5 steps): 12 s on 16 vCPUs (AMD EPYC).", "r²SCAN+rVV10 single point with band energies, 3 runs (11 atoms, 225 k-points): from 6 s (bands at 16 k-points) to 35 s (bands at 299 k-points) on 16 vCPUs (AMD EPYC), summing to 54 s.", "r²SCAN+rVV10 single point with density of states (11 atoms, 72 k-points, 576-point k-mesh for the density of states): 12 s on 16 vCPUs (AMD EPYC).", "r²SCAN+rVV10+SOC single point with density of states (11 atoms, 72 k-points, 576-point k-mesh for the density of states): 2.6 min on 16 vCPUs (AMD EPYC).", "r²SCAN+rVV10+SOC single point with band energies (11 atoms, 72 k-points, bands at 10 k-points): 9 s on 16 vCPUs (AMD EPYC).", "Together these used 72 vCPU-minutes."]}}